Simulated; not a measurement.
{"formula": "ZnSe", "space_group": "R3m", "property": "infrared spectrum", "method": {"name": "r²SCAN, from the harmonic vibrations at Γ and the Born charges", "program": "dft", "known_error": "In our tests of r²SCAN on 200 measured infrared and Raman lines of 41 crystals, half of the frequencies were within 1.6% and nine in ten within 7%, soft ones worst, but no intensity was compared with a measurement."}, "notes": ["By symmetry, the optical modes are 11A1 + 11E, seen in both Raman and infrared spectra.", "Only a few kinds of bond are examined in naming a mode's motion, so it may also stretch others.", "The lines are at their harmonic, transverse frequencies. Stability away from Γ wasn't calculated. Intensities are areas, averaged over directions and for a mole of the formula as it's written. A relative one has the largest as 100. Brackets give the direction of the field that is absorbed. Only the main shares of the kinetic energy are given.", "The remaining notes are on the crystal's structure and ground state.", "The gap in r²SCAN is typically 20 to 30% too narrow, by our tests."], "values": {"infrared_active_lines": 22, "strongest_line_cm-1": 205, "its_intensity_km_per_mol": 150, "total_intensity_km_per_mol": 342, "highest_polar_longitudinal_frequency_cm-1": 249, "lines": [{"frequency_cm-1": 33, "symmetry": "E (⊥ c)", "relative_intensity": 0, "raman_active": true, "kinetic_energy": "Se 53%, Zn 47%"}, {"frequency_cm-1": 34, "symmetry": "E (⊥ c)", "relative_intensity": 0, "raman_active": true, "kinetic_energy": "Se 53%, Zn 47%"}, {"frequency_cm-1": 51, "symmetry": "E (⊥ c)", "relative_intensity": 0, "raman_active": true, "kinetic_energy": "Zn 51%, Se 49%"}, {"frequency_cm-1": 51, "symmetry": "E (⊥ c)", "relative_intensity": 0, "raman_active": true, "kinetic_energy": "Zn 51%, Se 49%"}, {"frequency_cm-1": 55, "symmetry": "E (⊥ c)", "relative_intensity": 0, "raman_active": true, "kinetic_energy": "Zn 52%, Se 48%"}, {"frequency_cm-1": 79, "symmetry": "A1 (∥ c)", "relative_intensity": 0, "raman_active": true, "kinetic_energy": "Se 53%, Zn 47%"}, {"frequency_cm-1": 79, "symmetry": "A1 (∥ c)", "relative_intensity": 0, "raman_active": true, "kinetic_energy": "Se 53%, Zn 47%"}, {"frequency_cm-1": 142, "symmetry": "A1 (∥ c)", "relative_intensity": 0, "raman_active": true, "kinetic_energy": "Zn 53%, Se 47%"}, {"frequency_cm-1": 143, "symmetry": "A1 (∥ c)", "relative_intensity": 0, "raman_active": true, "kinetic_energy": "Zn 53%, Se 47%"}, {"frequency_cm-1": 173, "symmetry": "A1 (∥ c)", "relative_intensity": 0, "raman_active": true, "kinetic_energy": "Zn 64%, Se 36%"}, {"frequency_cm-1": 202, "symmetry": "E (⊥ c)", "relative_intensity": 0, "raman_active": true, "kinetic_energy": "Zn 51%, Se 49%", "motion": "stretches Zn–Se"}, {"frequency_cm-1": 203, "symmetry": "E (⊥ c)", "relative_intensity": 8, "raman_active": true, "kinetic_energy": "Zn 50%, Se 50%", "motion": "stretches Zn–Se"}, {"frequency_cm-1": 204, "symmetry": "A1 (∥ c)", "relative_intensity": 77, "raman_active": true, "kinetic_energy": "Zn 55%, Se 45%", "motion": "stretches Zn–Se"}, {"frequency_cm-1": 205, "symmetry": "E (⊥ c)", "relative_intensity": 100, "raman_active": true, "kinetic_energy": "Zn 54%, Se 46%", "motion": "stretches Zn–Se"}, {"frequency_cm-1": 205, "symmetry": "E (⊥ c)", "relative_intensity": 2, "raman_active": true, "kinetic_energy": "Zn 51%, Se 49%", "motion": "stretches Zn–Se"}, {"frequency_cm-1": 205, "symmetry": "E (⊥ c)", "relative_intensity": 39, "raman_active": true, "kinetic_energy": "Zn 52%, Se 48%", "motion": "stretches Zn–Se"}, {"frequency_cm-1": 206, "symmetry": "E (⊥ c)", "relative_intensity": 1, "raman_active": true, "kinetic_energy": "Se 51%, Zn 49%", "motion": "stretches Zn–Se"}, {"frequency_cm-1": 213, "symmetry": "A1 (∥ c)", "relative_intensity": 0, "raman_active": true, "kinetic_energy": "Se 64%, Zn 36%", "motion": "stretches Zn–Se"}, {"frequency_cm-1": 228, "symmetry": "A1 (∥ c)", "relative_intensity": 0, "raman_active": true, "kinetic_energy": "Se 53%, Zn 47%", "motion": "stretches Zn–Se"}, {"frequency_cm-1": 228, "symmetry": "A1 (∥ c)", "relative_intensity": 0, "raman_active": true, "kinetic_energy": "Se 53%, Zn 47%", "motion": "stretches Zn–Se"}, {"frequency_cm-1": 243, "symmetry": "A1 (∥ c)", "relative_intensity": 0, "raman_active": true, "kinetic_energy": "Zn 53%, Se 47%", "motion": "stretches Zn–Se"}, {"frequency_cm-1": 243, "symmetry": "A1 (∥ c)", "relative_intensity": 0, "raman_active": true, "kinetic_energy": "Zn 53%, Se 47%", "motion": "stretches Zn–Se"}]}, "measured": ["Measured on ZnSe (F-43m): zone-centre LO phonon 252 cm⁻¹.", "Measured on ZnSe (F-43m): zone-centre LO phonon 253 cm⁻¹ (Raman scattering).", "Measured on ZnSe (zincblende, F-43m): zone-centre LO phonon 253 cm⁻¹ (300 K)."], "structure": {"cell": {"a": 4.004, "c": 58.965}, "sites": [["Zn", "3a", 0, 0, 0], ["Zn", "3a", 0, 0, 0.1112], ["Zn", "3a", 0, 0, 0.2224], ["Zn", "3a", 0, 0, 0.3889], ["Zn", "3a", 0, 0, 0.6112], ["Zn", "3a", 0, 0, 0.8334], ["Se", "3a", 0, 0, 0.0416], ["Se", "3a", 0, 0, 0.1528], ["Se", "3a", 0, 0, 0.264], ["Se", "3a", 0, 0, 0.4306], ["Se", "3a", 0, 0, 0.6528], ["Se", "3a", 0, 0, 0.8751]], "relaxed_in": "r²SCAN", "starting_structure": "a calculated one from the Alexandria database"}, "ground_state": {"method": "r²SCAN", "program": "dft", "energy_above_hull_meV_per_atom": 0, "magnetic_order": "none"}, "notes_on_the_results": {"notes": ["The Born charges, as means over directions and each element's atoms, are 2.05 for Zn and −2.05 for Se."]}, "run_times": {"this_property": ["r²SCAN DFPT Γ-point phonons, permittivity and Born charges with their ground state (12 atoms, 64 k-points, 432-point k-mesh for the density and further k-points of its own for the field's response): 1.7 min on 16 vCPUs (AMD EPYC)."]}}